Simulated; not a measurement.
{"formula": "K2AgIrBr6", "space_group": "R-3", "property": "relaxed structure and formation energy", "method": {"name": "r²SCAN+rVV10", "program": "dft"}, "notes": ["A learned potential took the relaxation's first steps, and DFT finished it. No distortion of lower symmetry was looked for, except any that an order of spins or orbitals brings, so the crystal may be unstable against one.", "The values with spin–orbit coupling rest on a further run, with no atom moved. All the others leave it out.", "The hull is built from a list of measured and predicted phases of these elements, in the same method. Most of those were relaxed by a learned potential and then loosely by DFT, which in a few left the potential's cell as it was.", "In our tests the cohesive energies of 22 transition metals missed by 0.4 eV per atom on average, and a compound carries its elements' errors in proportion.", "The formation energy is relative to bcc K, fcc Ag, fcc Ir and solid Br₂.", "Our list of phases has no other structure of this formula, so none was compared.", "r²SCAN+rVV10 puts Cu's and Ag's filled d levels too high, so such a compound's gap is typically 1 to 2 eV too narrow, and can close.", "With spin–orbit coupling a gap in r²SCAN+rVV10 is usually too narrow, so it needn't be nearer the real one than the gap without."], "structure": {"cell": {"a": 7.544, "c": 17.014}, "sites": [["K", "6c", 0, 0, 0.2466], ["Ag", "3a", 0, 0, 0], ["Ir", "3b", 0, 0, 0.5], ["Br", "18f", 0.0286, 0.4411, 0.2502]], "relaxed_in": "r²SCAN+rVV10", "before_relaxation": {"source": "a calculated one from the Alexandria database", "space_group": "R-3", "cell": {"a": 7.676, "c": 17.377}, "sites": [["K", "6c", 0, 0, 0.2482], ["Ag", "3a", 0, 0, 0], ["Ir", "3b", 0, 0, 0.5], ["Br", "18f", 0.0318, 0.4419, 0.2497]]}}, "values": {"formation_energy_eV_per_atom": -1.004, "energy_above_hull_meV_per_atom": 29, "cohesive_energy_eV_per_atom": 3.15, "band_gap_eV": 1.22, "gap_is_direct": true, "least_direct_gap_eV": 1.22, "density_g_per_cm3": 5.1, "volume_Å3_per_atom": 27.95, "magnetic_order": "none", "formation_energy_with_spin_orbit_eV_per_atom": -1.003, "band_gap_with_spin_orbit_eV": 1.11, "least_direct_gap_with_spin_orbit_eV": 1.11, "dimensions_of_bonding": 3, "is_polar": false, "nearest_neighbours_Å": {"Ir–Br": 2.51, "Ag–Br": 2.81, "K–Br": 3.23}, "neighbours": {"K": "9 Br (3 at 3.23, 3 at 3.55 and 3 at 3.69 Å) [3 more Br at 4.33 Å]", "Ag": "6 Br at 2.81 Å [AgBr₆ octahedron, angles 83 to 97°]", "Ir": "6 Br at 2.51 Å [IrBr₆ octahedron]", "Br": "1 Ir at 2.51 Å, 1 Ag at 2.81 Å (Ir–Br–Ag 156°) and 3 K (1 at 3.23, 1 at 3.55 and 1 at 3.69 Å)"}, "lowest_mixture_of_other_formulas": [{"formula": "IrBr3", "space_group": "C2/m", "share_of_atoms": 0.4, "formation_energy_eV_per_atom": -0.386, "structure_is_from": "the Materials Project"}, {"formula": "KBr", "space_group": "Fm-3m", "share_of_atoms": 0.4, "formation_energy_eV_per_atom": -1.979, "structure_is_from": "the Materials Project"}, {"formula": "AgBr", "space_group": "Fm-3m", "share_of_atoms": 0.2, "formation_energy_eV_per_atom": -0.436, "structure_is_from": "the Materials Project"}], "energy_above_that_mixture_meV_per_atom": 29}, "notes_on_the_results": {"notes": ["Through its 6 Br, Ag shares corners with 6 Ir. Through its 6 Br, Ir shares corners with 6 Ag. That count leaves out K.", "No moments survive from a start with parallel spins.", "The band gap is direct, at the zone-boundary point k = (0, 0.5, 1). Here k is in the reciprocal axes of the conventional cell."], "on_the_method": {"known_error": "On compounds with a large volume per atom in our tests, it missed measured formation enthalpies by 0.06 eV per atom and volumes by 1.7% on average. Its competing phases and elements may have used any of our builds. Put on one zero, their energies agreed within 0.13 meV per atom in nine of ten, but about one magnetic run in fifty ended in another state."}}, "run_times": {"relaxation_and_ground_state": ["The learned potential PET-MAD, first guess at the structure, which DFT may not use (10 atoms): 9 s on 4 vCPUs (AMD EPYC).", "r²SCAN+rVV10 single point, 3 runs (10 atoms): from 8 s (3×3×3 k-mesh) to 16 s (50 k-points, spin-polarised) on 4 vCPUs (Intel Xeon), summing to 39 s.", "r²SCAN+rVV10 relaxation (10 atoms, 50 k-points, 5 steps): 4 s on 16 vCPUs (AMD EPYC).", "r²SCAN+rVV10 single point with band energies, 2 runs (10 atoms, 50 k-points): 10 s (bands at 7 k-points) and 17 s (bands at 41 k-points) on 4 vCPUs (Intel Xeon).", "r²SCAN+rVV10+SOC single point with band energies, 2 runs (10 atoms, 3×3×3 k-mesh): 9 s (with a search for the band edges over many further k-points) and 11 s (bands at 7 k-points) on 16 vCPUs (Intel Xeon).", "Together these used 11 vCPU-minutes."]}}